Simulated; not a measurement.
{"formula": "NaAuBr4·2H2O", "space_group": "Pnma", "property": "relaxed structure and formation energy", "method": {"name": "r²SCAN+rVV10", "program": "dft", "known_error": "On layered crystals in our tests, it missed measured formation enthalpies by 0.08 eV per atom and volumes by 1.9% on average. Its competing phases and elements may have used any of our builds. Put on one zero, their energies agreed within 0.13 meV per atom in nine of ten, but about one magnetic run in fifty ended in another state."}, "notes": ["The values with spin–orbit coupling rest on a further run, with no atom moved. All the others leave it out.", "The hull is built from a list of measured and predicted phases of these elements, in the same method. Most of those were relaxed by a learned potential and then loosely by DFT, which in a few left the potential's cell as it was.", "In our tests the cohesive energies of 22 transition metals missed by 0.4 eV per atom on average, and a compound carries its elements' errors in proportion.", "The formation energy leaves out zero-point energy, which matters with so much hydrogen.", "A label such as H1 counts that element's sites, in the structure's order.", "Our list of phases has no other structure of this formula, so none was compared.", "In our tests on compounds of Rh, Ir, Pd, Pt or Au with oxygen or a halogen, the gap in r²SCAN+rVV10 was typically 30 to 50% narrower than HSE06's, which may itself be too wide."], "values": {"formation_energy_eV_per_atom": -0.914, "energy_above_hull_meV_per_atom": 0, "cohesive_energy_eV_per_atom": 3.07, "band_gap_eV": 1.12, "gap_is_direct": true, "least_direct_gap_eV": 1.12, "density_g_per_cm3": 4.43, "volume_Å3_per_atom": 18.0, "magnetic_order": "none", "formation_energy_with_spin_orbit_eV_per_atom": -0.915, "band_gap_with_spin_orbit_eV": 1.09, "least_direct_gap_with_spin_orbit_eV": 1.09, "dimensions_of_bonding": 2, "is_polar": false, "nearest_neighbours_Å": {"O–H": 0.97, "Na–O": 2.4, "Au–Br": 2.44}, "neighbours": {"Na": "4 O (2 at 2.40 and 2 at 2.45 Å) and 3 Br (2 at 3.09 and 1 at 3.19 Å)", "Au": "4 Br (1 at 2.44, 2 at 2.45 and 1 at 2.46 Å) [AuBr₄ square]", "O": "2 H at 0.97 Å (104° apart) and 2 Na at 2.40 and 2.45 Å (Na–O–Na 101°)", "H1 and H2": "1 O at 0.97 Å, facing 1 Br at 2.51 to 2.58 Å (O–H···Br 159 to 161°)", "Br1, Br3 and Br4": "1 Au at 2.44 to 2.45 Å and 1 Na at 3.09 to 3.19 Å", "Br2": "1 Au at 2.46 Å"}, "shortest_distances_of_other_pairs_Å": {"Na–Na": 3.74, "Au–Au": 3.92}, "lowest_mixture_of_other_formulas": [{"formula": "H2O", "space_group": "R-3", "share_of_atoms": 0.5, "formation_energy_eV_per_atom": -1.067, "structure_is_from": "the Materials Project"}, {"formula": "NaAuBr4", "space_group": "P2_1/c", "share_of_atoms": 0.5, "formation_energy_eV_per_atom": -0.743, "structure_is_from": "OQMD"}], "energy_above_that_mixture_meV_per_atom": -9}, "measured": ["Measured at an unlisted temperature: a = 13.320 Å, b = 7.253 Å and c = 9.420 Å (Welter et al., Acta Crystallographica E, 2001; COD 2200198). The relaxed volume is 5.1% smaller. In the measured cell, the relaxed fractional coordinates put every atom but H within 0.10 Å of its measured place, and every H within 0.47 Å. A measured place of H is often rough, above all where it was found with X-rays, which hardly see H and put it too near the atom that it is bonded to.", "Measured: volume 18.96 Å³/atom (293 K, diffraction)."], "structure": {"cell": {"a": 13.219, "b": 7.041, "c": 9.282}, "sites": [["Na", "4c", 0.0111, 0.25, 0.0655], ["Au", "4c", 0.0643, 0.25, 0.5175], ["O", "8d", 0.1149, 0.0008, 0.9687], ["H", "8d", 0.1442, 0.4642, 0.8767], ["H", "8d", 0.172, -0.0419, 0.0258], ["Br", "4c", 0.1741, 0.25, 0.3044], ["Br", "4c", 0.2145, 0.25, 0.6739], ["Br", "4c", 0.412, 0.25, 0.1332], ["Br", "4c", 0.4563, 0.25, 0.7689]], "relaxed_in": "r²SCAN+rVV10", "before_relaxation": {"source": "a measured one from the Crystallography Open Database", "space_group": "Pnma", "cell": {"a": 13.32, "b": 7.253, "c": 9.42}, "sites": [["Na", "4c", 0.0115, 0.25, 0.062], ["Au", "4c", 0.0636, 0.25, 0.5154], ["O", "8d", 0.1155, 0.0025, 0.9674], ["H", "8d", 0.127, 0.52, 0.87], ["H", "8d", 0.179, 0, 0.013], ["Br", "4c", 0.1728, 0.25, 0.3086], ["Br", "4c", 0.2104, 0.25, 0.6691], ["Br", "4c", 0.4146, 0.25, 0.1329], ["Br", "4c", 0.4552, 0.25, 0.7791]]}}, "notes_on_the_results": {"notes": ["DFT reaches this structure both by itself and after a learned potential has taken the relaxation's first steps. No distortion of lower symmetry was looked for, except any that an order of spins or orbitals brings, so the crystal may be unstable against one.", "Its volume ends 5% smaller than in the measured structure from which it began. The calculation leaves out thermal and zero-point expansion.", "Through its 4 O and 3 Br, Na shares edges with 2 Na and 1 Au, and a corner with 1 Au. Through its 4 Br, Au shares an edge with 1 Na, and a corner with 1 Na.", "The strongest bonds, judged by their lengths, form layers, and the shortest contact between those is H–Br at 2.51 Å. Between atoms other than H it is Br–Br at 3.32 Å.", "The formation energy is relative to bcc Na, fcc Au, O₂ molecules, H₂ molecules and solid Br₂.", "The relaxed crystal is itself among the listed phases, one from the Materials Project, and the Materials Project or the COD lists a sample in its space group.", "No moments survive from a start with parallel spins.", "The band gap is direct, at Γ. The valence bands are as high at a point near k = (0, 0, 0.32), to within 0.01 eV. Here k is in the reciprocal axes of the conventional cell."]}, "run_times": {"relaxation_and_ground_state": ["The learned potential PET-MAD, first guess at the structure, which DFT may not use (48 atoms): 18 s on 4 vCPUs (AMD EPYC).", "r²SCAN+rVV10 single point, 2 runs (48 atoms, 12 k-points, spin-polarised): 14 to 18 s each on 16 vCPUs (AMD EPYC).", "r²SCAN+rVV10 single point (48 atoms, 8 k-points): 25 s on 4 vCPUs (AMD EPYC).", "r²SCAN+rVV10 relaxation, 4 runs (48 atoms): from 16 s (8 k-points, 5 steps) to 25 s (48 k-points, 2 steps) on 16 vCPUs (AMD EPYC), summing to 82 s.", "r²SCAN+rVV10 single point with band energies, 2 runs (48 atoms, 12 k-points): 23 s (bands at 23 k-points) and 26 s (bands at 45 k-points) on 16 vCPUs.", "r²SCAN+rVV10+SOC single point with band energies (48 atoms, 8 k-points, bands at 11 k-points): 29 s on 16 vCPUs (AMD EPYC).", "Together these used 54 vCPU-minutes."]}}